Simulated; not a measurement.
{"formula": "Y5PS5", "space_group": "C2/m", "property": "optical response and colour of a metal", "method": {"name": "r²SCAN", "program": "dft", "known_error": "In our tests on 21 metals, its reflectance near 633 nm missed the measured one by 4 percentage points in the median, but by 19 to 28 in copper, TiN and AuAl₂, and in an earlier test by 38 in VN."}, "notes": ["The spectrum is that of independent particles, without local fields or spin–orbit coupling. The free electrons' damping isn't calculated, but taken as 0.1 eV. The transitions between bands are smeared by 0.1 eV, and their lifetimes, which would smooth peaks and dips, are left out.", "A reflectance is a flat surface's at normal incidence, and the colour is that of its mirror reflection in daylight. They and ε are means over polarisations. The film is free-standing and has that mean ε, and the sunlight is AM1.5G. The sphere is far smaller than the wavelength, and a value for a range is a mean over photon energy. The dip is the lowest clear local minimum from 390 to 750 nm, and its place is only rough.", "The lowest plasmon is taken as the first energy at which ε₁ rises through zero with an ε₂ under 2, or under 5 if that zero is sharp. The strongest peak of energy loss can lie far higher."], "structure": {"cell": {"a": 12.453, "b": 5.532, "c": 7.852, "beta": 108.38}, "sites": [["Y", "2a", 0, 0, 0], ["Y", "4i", 0.3365, 0, 0.6657], ["Y", "4i", 0.341, 0, 0.174], ["P", "2b", 0, 0.5, 0], ["S", "2d", 0, 0.5, 0.5], ["S", "4i", 0.1706, 0, 0.3321], ["S", "4i", 0.1717, 0, 0.8404]], "relaxed_in": "r²SCAN", "starting_structure": "a calculated one from the Alexandria database"}, "values": {"unscreened_plasma_energy_of_free_electrons_eV": 3.85, "least_unscreened_plasma_energy_over_polarisations_eV": 3.29, "polarisation_of_plasmon_and_onset": "in the direction in which the crystal conducts best", "lowest_plasmon_eV": 1.75, "interband_onset_eV": null, "width_of_clear_window_above_plasmon_eV": 0.84, "reflectance_percent": {"450 nm": 18, "550 nm": 8, "633 nm": 6, "650 nm": 8}, "permittivity_at_633_nm": {"ε1": 1.2, "ε2": 1.1}, "dip_in_reflectance": {"wavelength_nm": 610, "reflectance_percent": 5}, "interband_ε2": {"0.5 eV": 1.9, "0.75 eV": 2.2, "1 eV": 6.1, "1.25 eV": 5.0, "1.5 eV": 2.5, "2 eV": 0.82, "3 eV": 2.2, "5 eV": 6.6}, "colour_CIELAB": {"L*": 35, "a*": 2, "b*": -22, "C*": 23}, "sunlight_absorbed_by_an_opaque_piece_percent": 61, "daylight_through_a_10_nm_film_percent": 90, "width_of_hyperbolic_range_eV": 0.0, "absorption_of_a_small_sphere_in_water_um2_per_um3": {"400 to 700 nm": 7.1, "700 to 1350 nm": 28}, "mean_interband_ε2_from_800_to_2500_nm": 3.8}, "ground_state": {"method": "r²SCAN", "program": "dft", "energy_above_hull_meV_per_atom": 0, "magnetic_order": "none"}, "notes_on_the_results": {"notes": ["The free electrons' plasma energy is 3.85 eV (4.3 along b, 3.9 at 42° from c and 3.3 at 24° from a). The plasmon is given for light polarised in the direction in which the crystal conducts best. With the transitions between bands, the lowest plasmon lies at 1.75 eV, where that polarisation's ε₁ rises through zero and ε₂, with the free electrons' part, is 0.70.", "Up to 8 eV, the mean ε₂ of the transitions between bands has a local peak of 6.9 at 1.1 eV. For light polarised in the direction in which the crystal conducts best, the ε₂ of the transitions between bands is already over 1 at 0.3 eV, the lowest energy that is looked at, so no onset is given. But it falls under 1 higher up. Counting only energies below 5 eV, it stays there longest from 1.20 eV, and that stretch ends at 2.59 eV. It stays under 1 from the plasmon up to 2.59 eV, which is a clear window of 0.84 eV.", "At 633 nm, depending on the polarisation, the reflectance runs from 2 to 11%, a contrast of 9 points.", "Between 0.5 and 5 eV, a small sphere of it in water absorbs with its most prominent peak at 1.43 eV, where its cross-section for each volume is 65 μm² per μm³ and ε is −3.4 + 1.2i for the polarisation that absorbs most. The sphere's plasmon needs ε₁ near −3.5 and a small ε₂.", "From 0.78 eV to 1.08 eV, ε₁ is negative for one polarisation and positive for another, and that is the widest of several such stretches. But to count as hyperbolic it has to be larger in size than ε₂ in both, and no such range is 0.05 eV wide. Within that stretch it comes nearest at 0.88 eV, where ε is −18 + 3.2i along b and 2.8 + 12i at 27° from a."]}, "run_times": {"this_property": ["r²SCAN single point with independent-particle optics (11 atoms, 240 k-points, 120-point k-mesh for the optics, 144 bands, k·p interpolation between the k-points): 42 s on 16 vCPUs (AMD EPYC)."]}}